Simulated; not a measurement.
{"formula": "DyAgZrS4", "space_group": "Imma", "property": "orbital make-up of the electronic states", "method": {"name": "r²SCAN, with Löwdin's projections of the states", "program": "our DFT code", "known_error": "In our tests on 61 crystals, our DFT code and VASP agreed within 0.05 eV on a centre and 1 point on a share nine times in ten, but another choice of orbitals often changes a share by 10 to 60% of itself, and typically moves a centre by 0.1 eV, or by 0.3 for an early metal's d and 0.7 for a metal's p."}, "notes": ["Our DFT code projects the states on free atoms' orbitals, made orthogonal by Löwdin's method, and our own script averages over energy, so counts and shares are approximate.", "A shell's centre is the mean energy of the middle 80% of its filled states, over all its element's atoms, and its marks are the means around their 10% and 90% points. Its count includes its share of the bonds, so a formally empty shell has one too.", "The shares of the highest filled and the lowest empty state are means over any states that are degenerate with them. Those within 0.3 eV can differ, since a flatter band nearby can outweigh that state.", "The rest of the states lies in shells that aren't named, such as most elements' outer s, or in no orbital, as between the atoms. Most metals' empty p shells aren't projected on, so their neighbours' counts and shares take in part of that weight.", "The d shell of Dy is wide enough to take in part of the neighbours' states, so its weight in the filled states can be too high.", "The remaining notes are on the crystal's structure and ground state.", "Dy is calculated as trivalent, with its 4f electrons held in the core, so their moment and levels are left out. Its PAW file is pslibrary's, regenerated with an added f projector that was set by agreement with VASP.", "r²SCAN puts Cu's and Ag's filled d levels too high, so such a compound's gap is typically 0.6 to 1.1 eV too narrow, and can close."], "structure": {"cell": {"a": 7.618, "b": 7.886, "c": 11.01}, "sites": [["Ag", "4e", 0, 0.25, 0.6281], ["Dy", "4a", 0, 0, 0], ["Zr", "4c", 0.25, 0.25, 0.25], ["S", "8h", 0, 0.0255, 0.2484], ["S", "8i", 0.2426, 0.25, 0.0178]], "relaxed_in": "r²SCAN", "starting_structure": "a calculated one from the Alexandria database"}, "values": {"filled_shells": {"Ag 4d": {"electrons_per_atom": 9.8, "centre_eV": -2.96, "lower_mark_eV": -4.2, "upper_mark_eV": -1.2}, "Dy 5d": {"electrons_per_atom": 1.8, "centre_eV": null, "lower_mark_eV": null, "upper_mark_eV": -1.2}, "Zr 4d": {"electrons_per_atom": 2.5, "centre_eV": null, "lower_mark_eV": null, "upper_mark_eV": -1.4}, "S 3p": {"electrons_per_atom": 4.7, "centre_eV": -2.62, "lower_mark_eV": -4.2, "upper_mark_eV": -0.9}}, "shares_within_0.3_eV_of_the_valence_band_top_percent": {"S 3p": 75, "Ag 4d": 19, "Zr 4d": 2, "Dy 5d": 1, "the rest": 3}, "shares_within_0.3_eV_of_the_conduction_band_bottom_percent": {"Zr 4d": 69, "S 3p": 10, "Dy 5d": 7, "Ag 4d": 1, "the rest": 13}, "shares_of_the_highest_filled_state_percent": {"S 3p": 78, "Ag 4d": 19, "the rest": 2}, "shares_of_the_lowest_empty_state_percent": {"Zr 4d": 69, "Dy 5d": 8, "S 3p": 5, "Ag 4d": 1, "the rest": 18}}, "ground_state": {"method": "r²SCAN", "program": "our DFT code", "energy_above_hull_meV_per_atom": 0, "magnetic_order_without_4f_moments": "none"}, "notes_on_the_results": {"notes": ["Part of Dy 5d lies far down, among the s bands, which pull its lower mark down to −12.3 eV, and can pull its centre too, which comes out at −3.85 eV, so neither is given as a value.", "Part of Zr 4d lies far down, among the s bands, which pull its lower mark down to −9.9 eV, and can pull its centre too, which comes out at −3.52 eV, so neither is given as a value.", "Energies are from the valence-band top, and states are counted down to −12 eV, or −17 for Dy 5d, Zr 4d and S 3p. A shell may have gaps between its marks, so its centre is a mean and needn't be a level. Weight in a distant band can pull a mark far out, and the centre too."]}, "run_times": {"this_property": ["Our DFT code, r²SCAN single point with density of states (14 atoms, 6×6×6 k-mesh, 10×10×10 k-mesh for the density of states): 2.3 min on 16 vCPUs (Intel Xeon)."]}}